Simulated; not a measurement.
{"step": "H in the O vacancy → the vacancy + H on a nearby anion, in a cell of charge +1", "site": "a vacancy of O", "place": "2.9 Å into the amorphous Al₂O₃ from interface 1, the Si face, (0001), of 4H-SiC under Al₂O₃", "stack": "Al₂O₃ on 4H-SiC(0001)", "series": ["the step H in the O vacancy → the vacancy + H on a nearby anion, in a cell of charge +1, at the O vacancy of amorphous Al₂O₃ in a stack of Al₂O₃ on 4H-SiC(0001), by its depth at interface 1, the Si face, (0001), of 4H-SiC under Al₂O₃"], "model": "The clean cell has 285 atoms and is 11.1 × 11.1 Å in the plane. It repeats 12 Å of 4H-SiC and 12 Å of amorphous Al₂O₃, with no vacuum. The cell is a periodic stack of 12 Å of 4H-SiC(0001), at its own r²SCAN lattice in the plane, and 12 Å of amorphous Al₂O₃, of about 3.1 g/cm³. The channel's two faces have 13 Si–O, 7 C–Al, 6 C–O, 2 C–H and 2 Si–H bonds. The film has just enough oxygen to close every shell. The learned potentials NEP89 and PET-MAD melted the film and cooled it over about 90 ps, with restraints that kept the faces' chosen bonds, the layers and a small dipole, and kept it from crystallising. It was chosen from several such quenches for a clean gap and a weak field in the channel, in r²SCAN. r²SCAN made and undid 12 defects in it, to let it settle, and relaxed its atoms and its period. A real interface has many local structures, and this is only one model. The disorder of so small a cell leaves a built-in field of about 0.9 V/nm in the film, in HSE06, which shifts its levels with depth.", "method": "Plane-wave PAW DFT in our DFT code, with waves that fade out about a cutoff of 510 eV and end at 561, the one k-point (¼, ¼, ¼) and 0.01 eV of Gaussian smearing. A model of springs sketched routes for this step, with its possible partners and the sides from which they meet. A learned potential followed those, and proposed 4 routes. The meta-GGA r²SCAN took a single point at each one's top, and relaxed the ends of each, with all atoms free in a fixed lattice. It ran a climbing-image nudged elastic band of five inner images on 2 of them, and the one with about the lowest top is given, with a preference for the named bonds and for low ends. The screened hybrid HSE06 then relaxed that route's ends and band again. The values in the double range-separated hybrid HISS are single points on HSE06's structures. A charge's periodic images are removed by this study's own solution of Komsa and Pasquarello's model for layered dielectrics. A band edge is the bulk's in the same functional, lined up by the potential in its layer. Every functional's start, top and end were solved with a search for lower electronic states. This is one step at one site of one model, and another mechanism can be lower. The energies have no vibrations, tunnelling or temperature.", "known_errors": "Against 10 measured activation energies of H₂'s reaction with dangling bonds and of the H's loss, with zero-point terms, HSE06 was 0.35 eV off on average (16% of their size). That missed our marks, but beat predicting no change between like cases. The others' mean misses were: HISS 0.36 eV (17%), r²SCAN 0.39 eV (18%). At the Si and Ge of a channel, its barriers counted from H₂ in the gas were on average 0.33 eV too low (21%), and its energies to free an H atom 0.48 eV too high (18%). Some of the measured barriers count from H₂ dissolved in the oxide, which could move that first error by 0.1 eV (6%) either way. Those are all in Si, SiGe, SiC or SiO₂, and no other material's, passivant's or step's energy was checked. In 162 cases drawn at random, a wider search from another seed found a top over 0.1 eV lower in r²SCAN for 11, by up to 1.05 eV (65% of its barrier). In 124 cases, VASP's r²SCAN barrier on the same structures differed by 0.01 eV on average (0.9%).", "conventions": "The reaction energy is the end's less the start's. Each is this route's own local minimum, with the reactants or the products side by side, and their lowest form can lie well under it. Atoms keep their numbers in the clean stack, but for added ones and the site's own H, which follow those, and z runs across the layers. Each near atom is given in one periodic image, so a bond may cross the cell's edge. An IAO charge is an atom's charge in our DFT code's intrinsic atomic orbitals. This thin cell's gap is wider than the bulk's, so it can hold a carrier on atoms that it would leave in a thick layer.", "bonds_in_HSE06": {"broken": ["O211–Al253", "Al253–H286", "O257–Al268", "Al268–H286"], "formed": ["Al253–Al268", "O257–H286"]}, "barrier_eV": {"HSE06": 2.23, "HISS": 2.46, "r²SCAN": 2.26}, "reverse_barrier_eV": {"HSE06": 1.19, "HISS": 1.26, "r²SCAN": 1.04}, "reaction_energy_eV": {"HSE06": 1.04, "HISS": 1.2, "r²SCAN": 1.22}, "agreement_of_the_functionals": {"spread_of_the_barrier": "0.23 eV, or 10% of HSE06's barrier", "all_give_the_reaction_energy_one_sign": true}, "paths": {"HSE06": {"distance_along_it_angstrom": [0.0, 0.69, 1.46, 2.27, 2.9, 3.44, 4.11], "uncorrected_energy_eV": [0.0, 0.21, 0.93, 2.24, 1.56, 1.23, 1.04], "lengths_angstrom": {"O211–Al253": [2.24, 2.31, 2.45, 2.5, 2.54, 2.56, 2.56], "Al253–Al268": [3.12, 3.08, 3.05, 2.88, 2.76, 2.71, 2.69], "Al253–H286": [1.63, 1.63, 1.7, 2.14, 2.66, 3.12, 3.69], "O257–Al268": [1.91, 2.13, 2.72, 2.7, 2.86, 2.88, 2.85], "O257–H286": [2.54, 2.47, 2.25, 1.35, 0.99, 0.97, 0.97], "Al268–H286": [1.77, 1.71, 1.7, 1.82, 2.14, 2.43, 2.89]}}, "r²SCAN": {"distance_along_it_angstrom": [0.0, 0.71, 1.41, 2.27, 2.88, 3.49, 4.09], "uncorrected_energy_eV": [0.0, 0.25, 0.92, 2.27, 1.73, 1.37, 1.22], "lengths_angstrom": {"O211–Al253": [2.27, 2.34, 2.48, 2.54, 2.57, 2.59, 2.58], "Al253–Al268": [3.11, 3.07, 3.03, 2.86, 2.75, 2.69, 2.68], "Al253–H286": [1.63, 1.62, 1.69, 2.16, 2.67, 3.18, 3.69], "O257–Al268": [1.91, 2.17, 2.7, 2.71, 2.87, 2.88, 2.85], "O257–H286": [2.55, 2.48, 2.27, 1.34, 0.99, 0.97, 0.97], "Al268–H286": [1.76, 1.7, 1.69, 1.82, 2.13, 2.47, 2.88]}}}, "hydrogen's_vibrations_in_r²SCAN": {"moving_atoms_with_all_others_held": ["H286"], "harmonic_modes_per_cm": {"start": [815, 1079, 1929], "top": ["1230i", 935, 1563], "end": [483, 1019, 3559]}, "zero_point_energy_to_add_eV": {"barrier": {"H": -0.082, "D": -0.058}, "reverse_barrier": {"H": -0.159, "D": -0.112}, "reaction_energy": {"H": 0.077, "D": 0.054}}}, "rates": {"about": "Estimates as (kT/h) exp(−barrier/kT), with any zero-point term above, and with no entropy or tunnelling. They are for atoms that already lie as at that end, so the supply of a reactant isn't in them. A barrier under 0.15 eV has none, nor has a path with no top between its ends, or an end that is held or that lies over a dip. The isotope ratio is from the harmonic partition functions of the modes above. An error of 0.1 eV is a factor of 18 at 125 °C, and of 6 at 400 °C.", "forward at 125 °C": {"log10_per_second": {"HSE06": -14.3, "HISS": -17.2, "r²SCAN": -14.7}, "spread_in_decades": 2.9, "rate_over_that_with_D_for_every_moving_H": 2.1}, "forward at 400 °C": {"log10_per_second": {"HSE06": -2.9, "HISS": -4.7, "r²SCAN": -3.2}, "spread_in_decades": 1.8, "rate_over_that_with_D_for_every_moving_H": 1.7}, "reverse at 125 °C": {"log10_per_second": {"HSE06": -0.1, "HISS": -1.0, "r²SCAN": 1.8}, "spread_in_decades": 2.8, "rate_over_that_with_D_for_every_moving_H": 4.4}, "reverse at 400 °C": {"log10_per_second": {"HSE06": 5.4, "HISS": 4.9, "r²SCAN": 6.6}, "spread_in_decades": 1.7, "rate_over_that_with_D_for_every_moving_H": 2.6}}, "electrons_in_HSE06": {"gap of 4H-SiC, eV": 3.13, "start": {"iao_charges": {"H286": -0.26, "Al253": 1.23, "Al268": 1.24, "Al248": 1.36, "O257": -0.9}}, "top": {"iao_charges": {"H286": 0.13, "Al253": 1.01, "Al268": 1.09, "Al248": 1.35, "O257": -0.86}, "localised orbitals over the valence edge of 4H-SiC": [{"eV": -1.24, "spin": "both", "filling": 1.0, "largest_shares": {"H286": 0.12, "O257": 0.12, "Al253": 0.09, "Al268": 0.05}}, {"eV": 3.53, "spin": "both", "filling": 0.0, "largest_shares": {"Al253": 0.08, "H286": 0.06, "O257": 0.04, "O211": 0.04}}]}, "end": {"iao_charges": {"H286": 0.42, "Al253": 0.87, "Al268": 0.96, "Al248": 1.33, "O257": -0.77}, "localised orbitals over the valence edge of 4H-SiC": [{"eV": -0.73, "spin": "both", "filling": 1.0, "largest_shares": {"Al253": 0.15, "Al268": 0.12, "O226": 0.04}}, {"eV": -0.7, "spin": "both", "filling": 1.0, "largest_shares": {"Al253": 0.15, "Al268": 0.12, "O226": 0.04}}]}}, "ends_in_HSE06": {"start": [{"atom": "H286", "bonds_angstrom": {"Al253": 1.634, "Al268": 1.769}, "bond_angles_degrees": [132.9]}, {"atom": "Al253", "bonds_angstrom": {"H286": 1.634, "O242": 1.739, "O187": 1.762, "O271": 1.8, "O211": 2.245}}, {"atom": "Al268", "bonds_angstrom": {"H286": 1.769, "O153": 1.866, "O226": 1.896, "O257": 1.909, "O152": 1.923}}, {"atom": "Al248", "bonds_angstrom": {"O202": 1.759, "O157": 1.781, "O160": 1.796, "O285": 1.857}, "bond_angles_degrees": [85.6, 96.4, 99.7, 108.3, 112.4, 142.7]}, {"atom": "O257", "bonds_angstrom": {"Al179": 1.766, "Al268": 1.909, "Al274": 1.94}, "bond_angles_degrees": [97.8, 125.9, 128.2]}], "end": [{"atom": "H286", "bonds_angstrom": {"O257": 0.967}}, {"atom": "Al253", "bonds_angstrom": {"O242": 1.815, "O187": 1.825, "O271": 1.838, "Al268": 2.686}, "bond_angles_degrees": [94.5, 98.6, 99.9, 101.7, 118.4, 134.3]}, {"atom": "Al268", "bonds_angstrom": {"O152": 1.804, "O226": 1.84, "O153": 1.965, "Al253": 2.686}, "bond_angles_degrees": [81.9, 98.2, 104.6, 107.2, 108.3, 142.5]}, {"atom": "Al248", "bonds_angstrom": {"O202": 1.772, "O157": 1.78, "O160": 1.807, "O285": 1.842}, "bond_angles_degrees": [85.8, 96.5, 100.4, 105.9, 110.8, 144.7]}, {"atom": "O257", "bonds_angstrom": {"H286": 0.967, "Al179": 1.808, "Al274": 1.984}, "bond_angles_degrees": [111.5, 115.5, 132.6]}]}, "near_atoms_in_HSE06_angstrom": {"start": {"H286": [0.37, -1.42, -0.09], "O257": [-0.48, 0.97, -0.06], "Al268": [-0.88, -0.62, -1.05], "Al253": [0.41, -1.96, 1.46], "Al179": [0.1, 1.1, 1.6], "O271": [-0.26, -0.53, 2.32], "O157": [1.46, -0.25, -2.13], "O153": [-1.64, 0.67, -2.17], "Al274": [-1.79, 2.13, -0.9], "O226": [-2.26, -1.5, -0.1], "O275": [1.9, 1.13, 1.9], "O187": [2.1, -1.76, 1.92], "Al248": [2.89, -0.73, -1.19], "O189": [-3.07, 1.3, 0.16], "O152": [-0.69, -2.18, -2.15], "O258": [-1.06, 2.27, 2.44], "Al200": [-3.64, -0.43, 0.25], "H158": [0.44, 2.89, -2.36], "O242": [-0.41, -3.26, 2.27], "O211": [1.23, -3.73, 0.35], "Al197": [0.34, -3.65, -1.38], "O199": [-1.43, 3.78, -0.1], "Al243": [2.84, -3.1, 0.9], "O285": [3.66, -2.17, -0.3], "O156": [1.82, -3.12, -2.22]}, "top, those over 0.1 Å from the start": {"H286": [0.0, 0.0, 0.0], "O257": [-0.27, 1.32, 0.08], "Al268": [-1.03, -0.95, -1.16], "Al253": [0.28, -1.67, 1.3], "Al179": [0.19, 1.32, 1.78], "O271": [-0.25, -0.33, 2.4], "O153": [-1.55, 0.56, -2.09], "Al274": [-1.69, 2.15, -0.84], "O226": [-2.38, -1.6, -0.16], "O275": [1.98, 1.24, 2.0], "O187": [2.0, -1.66, 1.82], "O152": [-0.7, -2.36, -2.21], "O258": [-1.04, 2.42, 2.56], "O242": [-0.45, -3.08, 2.14], "Al197": [0.39, -3.75, -1.41]}, "end, those over 0.1 Å from the start": {"H286": [0.56, 1.46, -0.6], "O257": [-0.18, 1.56, 0.01], "Al268": [-0.9, -0.98, -1.06], "Al253": [0.29, -1.72, 1.24], "Al179": [0.19, 1.28, 1.76], "O271": [-0.27, -0.36, 2.33], "O153": [-1.51, 0.6, -2.05], "Al274": [-1.8, 2.23, -0.92], "O226": [-2.4, -1.59, -0.18], "O275": [1.98, 1.2, 1.97], "O187": [2.01, -1.71, 1.84], "O189": [-2.96, 1.29, 0.19], "O152": [-0.71, -2.35, -2.22], "O258": [-1.05, 2.36, 2.5], "O242": [-0.42, -3.12, 2.16], "O211": [1.27, -3.88, 0.27], "O199": [-1.5, 3.88, -0.08]}}, "other_routes_in_r²SCAN": ["Its top lies 0.09 eV over the given one's."], "run_times": ["r²SCAN relaxation in our DFT code (285 atoms): 49 s on 16 vCPUs (AMD EPYC).", "r²SCAN single point with a search for lower states in our DFT code, 4 runs (285 atoms): 80 to 105 s each on 16 vCPUs (AMD EPYC).", "sketches of the reaction's routes from a model of springs: 4 s on 2 vCPUs (AMD EPYC).", "searches for saddles and their ends with a learned potential, and not DFT (285 atoms): 20 s on one shared H100.", "r²SCAN single point in our DFT code, 4 runs (285 atoms): 33 to 74 s each on 16 vCPUs (AMD EPYC, Intel Xeon).", "r²SCAN relaxation of a reaction's end in our DFT code, 8 runs (285 atoms): 50 to 213 s each on 16 vCPUs (AMD EPYC, Intel Xeon).", "r²SCAN elastic band in our DFT code, 2 runs (285 atoms): 444 to 606 s each on 16 vCPUs (AMD EPYC).", "HSE06 relaxation in our DFT code (285 atoms): 221 s on 16 vCPUs (AMD EPYC).", "HSE06 single point with a search for lower states in our DFT code (285 atoms): 33 s on one H200.", "HSE06 relaxation of a reaction's end in our DFT code, 2 runs (285 atoms): 196 to 521 s each on 16 vCPUs (AMD EPYC, Intel Xeon).", "HSE06 elastic band in our DFT code (285 atoms): 3,193 s on 32 vCPUs (Intel Xeon).", "HSE06 single point with a search for lower states in our DFT code, 3 runs (285 atoms): 436 to 948 s each on 32 vCPUs (AMD EPYC, Intel Xeon).", "HISS single point with a search for lower states in our DFT code, 3 runs (285 atoms): 609 to 657 s each on 32 vCPUs (AMD EPYC, Intel Xeon).", "HISS single point with a search for lower states in our DFT code (285 atoms): 75 s on one H200.", "r²SCAN displacements of hydrogen in our DFT code, 3 runs (285 atoms): 143 to 276 s each on 16 vCPUs (AMD EPYC, Intel Xeon)."]}